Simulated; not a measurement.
{"formula": "Ca3Mg5Ag", "space_group": "P-62m", "property": "electric field gradients and quadrupole couplings", "method": {"name": "r²SCAN", "program": "dft", "known_error": "In our tests on 74 crystals, 83 quadrupole couplings of various elements lay typically 10% from the measured ones, and within 25% four times in five, though small ones can be far off."}, "notes": ["The gradients are for atoms at rest. Vzz is the tensor's principal value of largest size. A coupling is the size of eQVzz/h, for the isotope's tabulated quadrupole moment Q (Stone, IAEA, INDC(NDS)-0833, 2021). A site's number counts its element's sites in the structure's order."], "caution": "Some of these results are doubtful; see the notes after them.", "values": {"sites": {"Ca": {"Vzz_1e21_V_per_m2": -0.11, "asymmetry": 0.25, "isotope": "43Ca", "quadrupole_coupling_size_MHz": 0.113, "highest_NQR_line_MHz": 0.024}, "Mg1": {"Vzz_1e21_V_per_m2": 0.4, "asymmetry": 0.0, "Vzz_axis": "along c", "isotope": "25Mg", "quadrupole_coupling_size_MHz": 1.94, "highest_NQR_line_MHz": 0.581}, "Mg2": {"Vzz_1e21_V_per_m2": -0.44, "asymmetry": 0.25, "Vzz_axis": "at right angles to c", "isotope": "25Mg", "quadrupole_coupling_size_MHz": 2.11, "highest_NQR_line_MHz": 0.625}, "Ag": {"Vzz_1e21_V_per_m2": -2.77, "asymmetry": 0.0}}}, "structure": {"cell": {"a": 8.071, "c": 4.452}, "sites": [["Ca", "3f", 0.3976, 0, 0], ["Mg", "2d", "1/3", "2/3", 0.5], ["Mg", "3g", 0.7689, 0, 0.5], ["Ag", "1a", 0, 0, 0]], "relaxed_in": "r²SCAN", "starting_structure": "a calculated one from the Alexandria database"}, "ground_state": {"method": "r²SCAN", "program": "dft", "energy_above_hull_meV_per_atom": 80, "magnetic_order": "none"}, "notes_on_the_results": {"notes": ["At Ca and Ag, a coarser mesh of k-points may change the gradient by up to a quarter, or by 0.04 × 10²¹ V/m² where it is small."]}, "run_times": {"this_property": ["r²SCAN single point with electric field gradients (9 atoms, 1,800 k-points): 15 s on 16 vCPUs (AMD EPYC).", "r²SCAN single point with electric field gradients (9 atoms, 896 k-points): 29 s on 4 vCPUs (Intel Xeon).", "Together these used 5.9 vCPU-minutes."]}}